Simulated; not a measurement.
{"material": "amorphous SiO₂/largely crystalline HfO₂ with an oxide layer of 50% Ga and 50% Zr", "family": "dipole layers between amorphous silica and largely crystalline hafnia", "design": {"dopant": "Zr", "codopant": "Ga", "share": 50}, "added_cations_1e14_per_cm2": {"Ga": 3.63, "Zr": 3.63}, "method": "Learned potentials made this structure. NEP89 quenched the two films, and PET-MAD relaxed them, and then, with every mass set to 25 u, melted the middle of the stack at 5000 K, held it at 3200 K for 4.5 ps, cooled it to 1400 K in 9 ps and then to 100 K, and relaxed it. r²SCAN at 500 eV (PAW, Γ point, dipole correction) then relaxed it for up to 12 steps, towards 0.12 eV/Å. Atoms tagged 0 stayed where the potentials put them, and those tagged 2 moved as one body. The undoped stacks' and crystalline oxides' values were calculated beforehand in the DFT code, with the same PAW files. A threshold shift is the vacuum step of a blank, which is the same stack with a layer of HfO₂, less this stack's.", "check_against_measurements": "This method missed its check: for six elements, differences between mean shifts were 0.32 V off, where 0.25 was allowed and predicting no change gives 0.44. That supports a large change's direction, and not its size. The other quantities are unchecked. No measured shift was compared for Ga. No measured shift was compared for Zr.", "limits": "There is no silicon channel, gate metal or fixed charge, and the layer was put at the interface by hand. The potentials have no explicit long-range electrostatics. PET-MAD's energies favour large dipoles more than r²SCAN's do, so it probably exaggerates differences between layers. The slab's free faces can set its gap. The melt's height is fixed by an assumed volume for each oxide, which the added thickness mostly repeats.", "note": "This is one small glass. Its step scatters from glass to glass by 0.6 to 1.2 V, depending on the layer, so only the mean of many is a prediction. A state's shares are as the DFT code divides it among the atoms, and another division would give other shares.", "zero_of_the_shifts": "The blank only adds HfO₂ to HfO₂, which should shift nothing, yet its vacuum step lies 0.26 ± 0.05 V from that of the stack with no layer, for an unknown cause. So the zero of these shifts is unsure by about that much, and those from the blank were mostly more negative than the measured ones.", "threshold_shift_of_all_cells_V": {"mean": 0.006, "standard_error": 0.062, "cells": 125, "mean_from_the_stack_with_no_layer": 0.278}, "r2SCAN": {"vacuum_step_hafnia_less_silica_eV": -0.585, "slab_gap_eV": 3.994, "highest_filled_state_shares": {"Si": 0.0, "O": 0.94, "Hf": 0.05, "Zr": 0.01, "Ga": 0.0}, "lowest_empty_state_shares": {"Si": 0.0, "O": 0.46, "Hf": 0.51, "Zr": 0.01, "Ga": 0.03}, "threshold_shift_V": 0.189, "largest_force_left_eV_per_angstrom": 0.055, "dopants": {"Ga": {"effective_coordination_number": 4.12, "oxygen_bond_angstrom": 1.855, "share_of_its_oxygens_on_Si": 0.31, "share_of_its_oxygens_on_Hf": 0.62}, "Zr": {"effective_coordination_number": 5.78, "oxygen_bond_angstrom": 2.122, "share_of_its_oxygens_on_Si": 0.4, "share_of_its_oxygens_on_Hf": 0.6}}, "Si_O_Si_bridges": 42, "oxygens_on_one_Si": 12, "O_O_bonds": 0}, "structure_from_the_learned_potentials": {"cell_angstrom": [10.5, 10.5, 30.0], "elements": "Si O O Si Si Si Si O O Si Si O Si O O O O O O Si O O Si O O O O Si O Si O Si O O O O O O Si O O O Si O Si O Si Si O Si O Si Si O O Si O O O O O O O Si O Si O O O O O O O O O O Hf O O O O O O Hf Hf O Hf Hf Hf Hf O Hf O O Hf Hf Hf O O O O O O Hf Hf O O O O O O O Hf O O Hf O O O O O Hf O Hf O O O O O O O Hf O Hf O Hf Hf O O O Hf O Hf Hf O O Zr O O Ga O Ga O O O Zr O O O O O Zr Ga O Ga Zr", "tags": "1110011111001010100011011001101010001010101110000111001010011011011101011112112112111111121112112111212211211121221112212111221212211211211122111111111111111111111111", "positions_angstrom": [[0.603, 4.451, 15.225], [4.404, 4.678, 10.634], [3.974, 6.17, 12.9], [3.596, 3.694, 6.712], [5.059, 10.08, 8.531], [7.119, 3.566, 12.598], [0.241, 2.656, 12.626], [3.338, 9.561, 12.443], [7.094, 6.813, 15.316], [1.737, 7.308, 11.257], [6.963, 6.134, 8.299], [6.933, 4.547, 8.589], [9.984, 9.284, 10.912], [4.485, 0.013, 5.321], [3.075, 3.707, 12.657], [4.47, 0.942, 7.835], [1.56, 1.637, 12.435], [0.477, 1.61, 7.978], [4.698, 9.013, 7.384], [1.615, 8.083, 7.17], [3.192, 2.666, 17.903], [10.095, 5.646, 9.467], [4.222, 6.594, 6.664], [0.057, 3.686, 11.411], [7.635, 3.516, 11.05], [10.227, 4.294, 7.321], [6.672, 10.283, 8.698], [4.131, 8.943, 11.162], [4.294, 1.407, 12.491], [5.058, 1.201, 6.318], [6.935, 2.053, 13.36], [3.952, 9.093, 5.92], [10.127, 10.495, 9.836], [4.401, 7.62, 5.384], [2.312, 8.982, 5.961], [0.42, 6.954, 7.098], [1.618, 5.711, 11.076], [8.428, 6.353, 7.596], [4.298, 3.317, 9.739], [5.656, 6.439, 7.407], [0.516, 8.067, 10.52], [4.059, 3.789, 8.259], [3.025, 2.232, 11.975], [3.181, 2.331, 10.381], [7.136, 3.218, 9.51], [4.502, 2.638, 5.868], [7.608, 0.792, 7.799], [0.862, 3.185, 7.796], [8.03, 2.126, 8.67], [7.157, 7.872, 11.1], [9.728, 5.336, 15.522], [0.633, 4.71, 10.299], [9.959, 5.845, 7.837], [2.048, 3.235, 6.695], [8.445, 8.802, 10.73], [10.395, 0.1, 8.232], [6.928, 6.911, 9.773], [1.39, 3.783, 9.222], [3.802, 5.15, 6.063], [4.237, 9.942, 9.89], [3.174, 7.729, 10.655], [8.996, 0.065, 7.37], [8.579, 1.148, 15.245], [4.26, 4.765, 12.249], [0.916, 9.347, 7.971], [8.308, 1.111, 13.666], [5.701, 2.52, 9.782], [5.508, 8.424, 17.069], [6.688, 1.162, 6.483], [9.427, 1.763, 12.716], [2.917, 7.122, 7.579], [7.52, 7.375, 12.623], [3.555, 10.256, 20.303], [1.435, 3.598, 19.949], [1.816, 8.404, 15.285], [6.836, 0.2, 24.679], [3.826, 9.019, 16.294], [1.625, 7.639, 12.868], [8.766, 5.976, 23.039], [3.731, 4.874, 19.753], [0.752, 0.531, 15.095], [10.03, 3.936, 22.297], [3.141, 8.431, 18.228], [7.848, 2.422, 18.387], [9.972, 7.699, 19.15], [6.482, 4.576, 16.169], [1.772, 9.948, 18.929], [4.674, 8.455, 19.619], [0.135, 2.279, 21.068], [5.364, 5.777, 23.548], [9.227, 7.459, 21.03], [5.678, 2.244, 21.846], [0.818, 0.849, 17.635], [3.677, 9.368, 23.507], [7.372, 10.307, 19.976], [10.414, 5.831, 21.768], [7.703, 7.555, 22.333], [8.952, 6.797, 17.63], [4.206, 2.389, 15.323], [9.213, 8.756, 15.399], [6.749, 4.778, 24.522], [8.259, 0.508, 17.893], [0.469, 7.477, 22.803], [5.596, 9.819, 23.488], [5.682, 5.278, 20.043], [9.232, 9.558, 19.88], [7.51, 2.643, 22.589], [6.364, 5.98, 21.756], [5.872, 2.272, 17.594], [3.854, 7.621, 21.238], [2.088, 2.44, 22.424], [8.174, 4.349, 13.504], [2.841, 0.511, 22.251], [6.162, 7.847, 23.659], [9.096, 3.604, 17.464], [7.444, 8.543, 14.252], [4.07, 2.36, 20.593], [6.482, 0.232, 21.871], [4.722, 4.063, 22.525], [7.852, 10.174, 13.17], [3.61, 6.508, 24.051], [2.86, 3.959, 21.433], [7.277, 4.451, 19.234], [9.728, 0.013, 16.489], [8.645, 9.234, 22.95], [9.989, 0.768, 22.394], [1.184, 6.181, 17.638], [9.001, 2.364, 24.628], [6.675, 8.5, 20.677], [1.937, 5.602, 22.016], [4.557, 1.254, 23.075], [2.316, 4.514, 18.206], [4.055, 5.007, 17.088], [8.279, 0.892, 23.509], [1.088, 8.411, 20.125], [10.317, 9.292, 21.731], [8.403, 4.019, 23.724], [6.452, 1.813, 19.965], [1.223, 0.645, 20.488], [9.041, 2.089, 19.986], [2.56, 7.635, 22.806], [1.555, 9.566, 22.555], [4.56, 1.362, 18.896], [5.518, 6.488, 16.633], [5.658, 4.178, 12.826], [5.589, 6.702, 18.792], [2.224, 1.551, 16.273], [3.256, 0.112, 14.932], [0.477, 3.429, 14.014], [4.993, 3.494, 16.542], [1.497, 5.78, 14.95], [8.915, 5.109, 18.426], [1.347, 3.602, 16.413], [0.254, 8.865, 17.585], [5.693, 8.566, 11.406], [0.256, 7.218, 16.192], [10.098, 5.635, 19.75], [5.719, 9.61, 14.75], [4.058, 7.167, 15.418], [3.341, 0.254, 17.506], [0.025, 9.737, 12.381], [1.61, 9.738, 13.595], [7.889, 5.135, 15.093], [5.7, 10.128, 18.917], [2.783, 6.784, 14.117], [5.051, 0.927, 14.185]]}, "structure_after_r2SCAN": {"cell_angstrom": [10.5, 10.5, 30.0], "elements": "Si O O Si Si Si Si O O Si Si O Si O O O O O O Si O O Si O O O O Si O Si O Si O O O O O O Si O O O Si O Si O Si Si O Si O Si Si O O Si O O O O O O O Si O Si O O O O O O O O O O Hf O O O O O O Hf Hf O Hf Hf Hf Hf O Hf O O Hf Hf Hf O O O O O O Hf Hf O O O O O O O Hf O O Hf O O O O O Hf O Hf O O O O O O O Hf O Hf O Hf Hf O O O Hf O Hf Hf O O Zr O O Ga O Ga O O O Zr O O O O O Zr Ga O Ga Zr", "tags": "1110011111001010100011011001101010001010101110000111001010011011011101011112112112111111121112112111212211211121221112212111221212211211211122111111111111111111111111", "positions_angstrom": [[0.834, 4.206, 15.169], [4.54, 4.629, 10.645], [4.149, 6.112, 12.867], [3.596, 3.694, 6.712], [5.059, 10.08, 8.531], [7.213, 3.396, 12.59], [0.284, 2.544, 12.551], [3.646, 9.479, 12.532], [7.335, 6.527, 15.213], [1.9, 7.252, 11.197], [6.963, 6.134, 8.299], [6.933, 4.547, 8.589], [10.149, 9.222, 10.879], [4.485, 0.013, 5.321], [3.167, 3.669, 12.643], [4.47, 0.942, 7.835], [1.621, 1.583, 12.305], [0.477, 1.61, 7.978], [4.698, 9.013, 7.384], [1.615, 8.083, 7.17], [3.43, 2.353, 17.835], [10.1, 5.646, 9.476], [4.222, 6.594, 6.664], [0.088, 3.682, 11.431], [7.667, 3.436, 11.027], [10.227, 4.294, 7.321], [6.672, 10.283, 8.698], [4.308, 8.893, 11.16], [4.352, 1.39, 12.331], [5.058, 1.201, 6.318], [7.03, 1.859, 13.311], [3.952, 9.093, 5.92], [10.173, 10.477, 9.841], [4.401, 7.62, 5.384], [2.312, 8.982, 5.961], [0.42, 6.954, 7.098], [1.709, 5.67, 11.007], [8.428, 6.353, 7.596], [4.341, 3.305, 9.719], [5.656, 6.439, 7.407], [0.73, 8.064, 10.433], [4.059, 3.789, 8.259], [3.066, 2.222, 11.902], [3.176, 2.365, 10.312], [7.139, 3.208, 9.497], [4.502, 2.638, 5.868], [7.608, 0.792, 7.799], [0.862, 3.185, 7.796], [8.03, 2.126, 8.67], [7.297, 7.819, 11.076], [9.963, 5.086, 15.488], [0.644, 4.703, 10.3], [9.959, 5.845, 7.837], [2.048, 3.235, 6.695], [8.638, 8.658, 10.715], [10.395, 0.1, 8.232], [6.965, 6.895, 9.758], [1.39, 3.783, 9.222], [3.802, 5.15, 6.063], [4.271, 9.921, 9.907], [3.37, 7.663, 10.67], [8.996, 0.065, 7.37], [8.783, 0.941, 15.199], [4.405, 4.682, 12.26], [0.916, 9.347, 7.971], [8.424, 0.937, 13.633], [5.719, 2.475, 9.734], [5.914, 8.137, 16.872], [6.688, 1.162, 6.483], [9.495, 1.61, 12.629], [2.917, 7.122, 7.579], [7.601, 7.246, 12.578], [3.848, 9.859, 20.251], [1.729, 3.246, 19.861], [2.053, 8.155, 15.204], [7.145, -0.184, 24.572], [4.21, 8.779, 16.188], [1.792, 7.545, 12.807], [9.075, 5.592, 22.932], [4.034, 4.494, 19.656], [0.932, 0.306, 15.028], [10.339, 3.552, 22.191], [3.508, 8.126, 18.13], [8.111, 2.103, 18.304], [10.297, 7.317, 19.05], [6.751, 4.297, 16.125], [2.06, 9.586, 18.816], [4.966, 8.133, 19.574], [0.44, 1.906, 20.964], [5.673, 5.392, 23.442], [9.539, 7.077, 20.922], [5.981, 1.874, 21.746], [1.076, 0.52, 17.56], [3.986, 8.984, 23.4], [7.671, 9.937, 19.85], [10.724, 5.444, 21.664], [8.012, 7.17, 22.226], [9.173, 6.486, 17.562], [4.47, 2.083, 15.21], [9.417, 8.508, 15.336], [7.057, 4.394, 24.416], [8.503, 0.177, 17.828], [0.777, 7.093, 22.696], [5.905, 9.435, 23.382], [5.954, 4.974, 19.936], [9.536, 9.19, 19.788], [7.819, 2.259, 22.482], [6.677, 5.602, 21.651], [6.124, 1.988, 17.517], [4.193, 7.178, 21.152], [2.397, 2.056, 22.317], [8.348, 4.11, 13.453], [3.149, 0.127, 22.144], [6.471, 7.463, 23.552], [9.349, 3.275, 17.354], [7.573, 8.323, 14.258], [4.353, 1.958, 20.509], [6.791, -0.152, 21.765], [5.031, 3.679, 22.419], [7.958, 9.982, 13.186], [3.919, 6.124, 23.944], [3.169, 3.573, 21.343], [7.538, 4.125, 19.14], [9.946, -0.265, 16.404], [8.954, 8.85, 22.843], [10.298, 0.384, 22.287], [1.408, 5.928, 17.567], [9.31, 1.98, 24.521], [6.975, 8.125, 20.558], [2.246, 5.218, 21.909], [4.866, 0.87, 22.968], [2.589, 4.207, 18.136], [4.313, 4.673, 16.999], [8.587, 0.508, 23.402], [1.41, 8.039, 20.016], [10.623, 8.908, 21.634], [8.712, 3.635, 23.617], [6.754, 1.449, 19.867], [1.533, 0.279, 20.372], [9.345, 1.769, 19.876], [2.869, 7.251, 22.7], [1.864, 9.182, 22.448], [4.852, 1.034, 18.789], [5.771, 6.185, 16.556], [5.776, 4.058, 12.867], [5.84, 6.394, 18.677], [2.456, 1.282, 16.247], [3.406, -0.111, 14.893], [0.578, 3.185, 13.992], [5.277, 3.187, 16.407], [1.692, 5.546, 14.837], [9.173, 4.781, 18.316], [1.618, 3.358, 16.331], [0.506, 8.565, 17.497], [5.889, 8.619, 11.35], [0.477, 6.953, 16.108], [10.39, 5.243, 19.638], [5.798, 9.35, 14.666], [4.26, 6.884, 15.425], [3.609, -0.047, 17.434], [0.199, 9.642, 12.348], [1.778, 9.565, 13.586], [8.147, 4.87, 15.054], [5.967, 9.789, 18.812], [2.949, 6.663, 14.098], [5.1, 0.625, 13.931]]}, "run_times": ["melt and quench of 2 cells with the learned potential PET-MAD, 64 runs (166 atoms): 2,154 to 4,766 s each on 4 vCPUs (AMD EPYC, Intel Xeon).", "r²SCAN relaxation, 128 runs (166 atoms): 99 to 749 s each on 16 vCPUs (AMD EPYC, Intel Xeon).", "HSE06 single point, 4 runs (166 atoms): 464 to 892 s each on 16 vCPUs (AMD EPYC, Intel Xeon)."]}